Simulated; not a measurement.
{"formula": "Er5Sb3", "space_group": "Pnma", "property": "optical response and colour of a metal", "method": {"name": "r²SCAN+rVV10", "program": "our DFT code", "known_error": "In our tests on 21 metals, its reflectance near 633 nm missed the measured one by 4 percentage points in the median, but by 19 to 28 in copper, TiN and AuAl₂, and in an earlier test by 38 in VN."}, "notes": ["The spectrum is that of independent particles, without local fields or spin–orbit coupling. The free electrons' damping isn't calculated, but taken as 0.1 eV. The transitions between bands are smeared by 0.1 eV, and their lifetimes, which would smooth peaks and dips, are left out.", "A reflectance is a flat surface's at normal incidence, and the colour is that of its mirror reflection in daylight. They and ε are means over polarisations. The film is free-standing and has that mean ε, and the sunlight is AM1.5G. The sphere is far smaller than the wavelength, and a value for a range is a mean over photon energy.", "The 4f electrons of Er are held in the core, so every transition from or to them is missing.", "The lowest plasmon is taken as the first energy at which ε₁ rises through zero with an ε₂ under 2, or under 5 if that zero is sharp. The strongest peak of energy loss can lie far higher. Over 8 eV ε₁ often grazes zero, so the plasmon can be many eV wide, and another zero could have counted. Its energy hasn't been tested against measurement.", "The remaining notes are on the crystal's structure and ground state.", "Er is calculated as trivalent, with its 4f electrons held in the core, so their moment and levels are left out. Its PAW file is pslibrary's, regenerated with an added f projector that was set by agreement with VASP.", "The ground state's values with spin–orbit coupling are our DFT code's without it, plus the changes that VASP finds in r²SCAN, since our DFT code can't add it with our PAW files that hold 4f electrons in the core."], "values": {"unscreened_plasma_energy_of_free_electrons_eV": 1.45, "least_unscreened_plasma_energy_over_polarisations_eV": 1.34, "polarisation_of_plasmon_and_onset": "along b", "lowest_plasmon_eV": 15.02, "interband_onset_eV": null, "reflectance_percent": {"450 nm": 39, "550 nm": 37, "633 nm": 38, "650 nm": 38}, "permittivity_at_633_nm": {"ε1": 3.9, "ε2": 11}, "interband_ε2": {"0.5 eV": 57, "0.75 eV": 32, "1 eV": 21, "1.25 eV": 19, "1.5 eV": 18, "2 eV": 11, "3 eV": 12, "5 eV": 10}, "colour_CIELAB": {"L*": 68, "a*": 2, "b*": -1, "C*": 2}, "sunlight_absorbed_by_an_opaque_piece_percent": 54, "daylight_through_a_10_nm_film_percent": 39, "width_of_hyperbolic_range_eV": 0.0, "absorption_of_a_small_sphere_in_water_um2_per_um3": {"400 to 700 nm": 16, "700 to 1350 nm": 7.8}, "mean_interband_ε2_from_800_to_2500_nm": 27}, "structure": {"cell": {"a": 11.67, "b": 9.129, "c": 8.001}, "sites": [["Er", "4c", 0.0046, 0.25, 0.0242], ["Er", "4c", 0.2273, 0.25, 0.3276], ["Er", "4c", 0.2911, 0.25, 0.8432], ["Er", "8d", 0.0662, 0.0591, 0.691], ["Sb", "4c", 0.4754, 0.25, 0.096], ["Sb", "8d", 0.1743, 0.5087, 0.0633]], "relaxed_in": "r²SCAN+rVV10", "starting_structure": "a measured one from the Crystallography Open Database"}, "ground_state": {"method": "r²SCAN+rVV10", "program": "our DFT code", "energy_above_hull_meV_per_atom": 0, "magnetic_order_without_4f_moments": "none"}, "notes_on_the_results": {"notes": ["The free electrons' plasma energy is 1.45 eV (1.5 along a, 1.5 along b and 1.3 along c). The plasmon is given for light polarised along b, where the crystal conducts best. That polarisation's ε₁ first rises through zero at 1.12 eV, but with an ε₂ of 18 that is too damped to count as a plasmon. The lowest zero that is sharp, or has little loss, is the plasmon at 15.02 eV.", "For light polarised along b, the ε₂ of the transitions between bands is already over 1 at 0.3 eV, the lowest energy that is looked at, so no onset is given. A clear window, in which it stays under 1 just above the plasmon, is looked for only where the plasmon lies under 5 eV.", "The absorption of a small sphere of it in water has no strong, clear peak between 0.5 and 5 eV, but rises to 42 μm² per μm³ by 5 eV. The sphere's plasmon needs ε₁ near −3.5 and a small ε₂.", "From 0.70 eV to 1.12 eV, ε₁ is negative for one polarisation and positive for another, and that is the widest of several such stretches. But to count as hyperbolic it has to be larger in size than ε₂ in both, and no such range is 0.05 eV wide. Within that stretch it comes nearest at 1.01 eV, where ε is 4.7 + 20i along a, −5.0 + 21i along b and −0.44 + 22i along c."]}, "run_times": {"this_property": ["Our DFT code, r²SCAN+rVV10 single point with independent-particle optics (32 atoms, 72 k-points, 36-point k-mesh for the optics, 534 bands, k·p interpolation between the k-points): 3.5 min on 16 vCPUs (Intel Xeon)."]}}